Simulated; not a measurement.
{"formula": "Na2Ti6O13", "space_group": "C2/m", "property": "lattice thermal conductivity", "of": {"temperature_K": 300}, "method": {"name": "the phonons' Boltzmann equation with three-phonon, four-phonon and isotope scattering, and wave-like tunnelling between branches, on forces from r²SCAN", "program": "The DFT code, phono3py 4.13 and FourPhonon 1.3, with our own scripts for the force constants", "known_error": "In our test of r²SCAN near 300 K on 7 crystals with such strongly damped phonons, it was typically a factor of 1.4 from the measured value, and mostly too low."}, "notes": ["The conductivity is a mean over directions, for the perfect lattice as it is at 0 K, whether or not that survives to this temperature.", "The force constants were fitted to the forces in 70 randomly displaced supercells, with Born charges found by perturbation theory with r²SCAN.", "The strongest bonds set the cubic forces' share, which says little of a loosely held atom.", "The carriers' medians are weighted by the heat that each mode carries, and that of the free path needn't be the product of the other two. These medians follow whichever modes still carry the heat, so more scattering can raise them.", "Branches are counted from the lowest at each wavevector.", "The phonons' mesh has 330 wavevectors, and a listed mode's share of the heat is that of all its equivalent wavevectors together. The modes nearest Γ also stand for the longer waves that the mesh misses, so their shares, and those of the lowest frequencies, depend on the mesh. The four-phonon rates are sampled at random, so the lifetime and share of a mode that is scattered mostly that way can be far off.", "Tunnelling between branches is in the conductivity, and is left out of the shares of the heat and of the medians.", "An element's sites are numbered in the order in which the structure lists them.", "Wavevectors q are in the reciprocal axes of the conventional cell.", "The remaining notes are on the crystal's structure and ground state.", "In a wide-gap oxide of Ti, V, Nb, Ta, Mo or W, the gap in r²SCAN is typically 0 to 15% below the measured edge of absorption, by our tests."], "caution": "Some of these results are doubtful; see the notes after them.", "structure": {"cell": {"a": 15.103, "b": 3.727, "c": 9.204, "beta": 98.97}, "sites": [["Na", "4i", 0.4618, 0, 0.2667], ["Ti", "4i", 0.1148, 0, 0.0956], ["Ti", "4i", 0.1655, 0, 0.4356], ["Ti", "4i", 0.227, 0, 0.7696], ["O", "2a", 0, 0, 0], ["O", "4i", 0.0699, 0, 0.2917], ["O", "4i", 0.1262, 0, 0.6141], ["O", "4i", 0.1625, 0, 0.9127], ["O", "4i", 0.2407, 0, 0.2464], ["O", "4i", 0.2974, 0, 0.571], ["O", "4i", 0.3557, 0, 0.8819]], "relaxed_in": "r²SCAN", "starting_structure": "a measured one from the Crystallography Open Database"}, "values": {"conductivity_W_per_m_K": 2.0, "conductivity_by_axis_W_per_m_K": {"a": 1.3, "b": 2.5, "c": 2.2}, "isotopically_pure_conductivity_W_per_m_K": 2.0, "conductivity_in_100_nm_grains_W_per_m_K": 1.9, "conductivity_by_axis_within_one_100_nm_grain_W_per_m_K": {"a": 1.2, "b": 2.5, "c": 2.1}, "frequency_below_which_heat_is_carried_in_100_nm_grains_cm-1": {"50%": 190, "90%": 477}, "percent_of_heat_by_the_lowest_three_branches_in_100_nm_grains": 28, "lattice_thermal_diffusivity_mm2_per_s": 0.78, "isochoric_heat_capacity_MJ_per_m3_K": 2.57, "heat_carriers": {"median_free_path_nm": 1.4, "median_speed_km_per_s": 2.9, "median_lifetime_ps": 0.5, "percent_of_heat_capacity_that_carries_half_the_heat": 5.8}, "frequency_below_which_heat_is_carried_cm-1": {"50%": 169, "90%": 462}, "percent_of_heat_by_frequency_cm-1": {"0 to 100": 37, "100 to 200": 19, "200 to 300": 13, "300 to 400": 18, "400 to 500": 6, "500 to 600": 3, "over 600": 5}, "percent_of_heat_by_branch": {"1": 8, "2": 15, "3": 10, "4": 3, "5": 1, "6": 1, "7 to 63": 62}, "modes_that_carry_the_most_heat": [{"branch": 2, "at": "q = (0, 0, 1/5)", "equivalent_wavevectors": 2, "frequency_cm-1": 29, "speed_km_per_s": 3.9, "lifetime_ps": 25, "percent_of_heat": 5.5}, {"branch": 3, "at": "q = (1/3, 0, 0)", "equivalent_wavevectors": 2, "frequency_cm-1": 50, "speed_km_per_s": 6.5, "lifetime_ps": 6.5, "percent_of_heat": 4.0}, {"branch": 1, "at": "q = (0, 0, 1/5)", "equivalent_wavevectors": 2, "frequency_cm-1": 23, "speed_km_per_s": 3.0, "lifetime_ps": 16, "percent_of_heat": 2.0}, {"branch": 2, "at": "q = (1/3, 0, 0)", "equivalent_wavevectors": 2, "frequency_cm-1": 25, "speed_km_per_s": 3.6, "lifetime_ps": 9.2, "percent_of_heat": 1.8}, {"branch": 2, "at": "q = (1/3, 1/11, 0)", "equivalent_wavevectors": 4, "frequency_cm-1": 41, "speed_km_per_s": 4.2, "lifetime_ps": 3.5, "percent_of_heat": 1.6}, {"branch": 2, "at": "q = (1/3, 0, −1/5)", "equivalent_wavevectors": 2, "frequency_cm-1": 35, "speed_km_per_s": 3.2, "lifetime_ps": 11, "percent_of_heat": 1.6}, {"branch": 3, "at": "q = (1/3, 0, −1/5)", "equivalent_wavevectors": 2, "frequency_cm-1": 63, "speed_km_per_s": 6.1, "lifetime_ps": 1.8, "percent_of_heat": 0.9}, {"branch": 1, "at": "q = (0, 1/11, 1/5)", "equivalent_wavevectors": 4, "frequency_cm-1": 29, "speed_km_per_s": 3.6, "lifetime_ps": 2.0, "percent_of_heat": 0.7}], "heat_capacity_weighted_anharmonic_linewidth_percent_of_frequency": 7.5, "cubic_forces_at_classical_thermal_displacements_percent_of_harmonic": 15, "four_phonon_percent_of_heat_carrying_phonons_scattering": 18, "tunnelling_percent_of_conductivity": 41}, "ground_state": {"method": "r²SCAN", "program": "dft", "energy_above_hull_meV_per_atom": 0, "magnetic_order": "none"}, "notes_on_the_results": {"notes": ["The conductivity would be 19% higher without four-phonon scattering, and unchanged in the relaxation-time approximation.", "Our own correction for the longest sound waves, which phono3py's mesh samples poorly, gives 5% of the conductivity.", "The grains' walls are taken to scatter every phonon. The conductivity in grains includes 0.83 W/(m K) of tunnelling, which was calculated again with the walls' scattering added to the modes' widths. The values by axis within one grain include tunnelling.", "Tunnelling isn't calculated again for the mean values without four-phonon scattering and with one isotope of each element, but is held at 0.83 W/(m K).", "By the fitted force constants, the lowest optical mode at Γ is 60 cm⁻¹, moving the atoms mostly along c, with 89% of its kinetic energy on Na; and the lowest mode of the waves that double the cell, at the zone-boundary point q = (1, 0, 0), is 27 cm⁻¹, moving the atoms mostly along b, with 48% of its kinetic energy on Ti (20% on Ti2 and 16% on Ti3), 42% on O and 10% on Na. Under 40 cm⁻¹ the fit can be off by tens of cm⁻¹, and can hide a weak instability. A mode can be low because its atoms are heavy, so these shares needn't show which atom is held most loosely.", "At 300 K its phonons are strongly damped. Heat then also shifts their frequencies, which is left out, and can change the value by a third or more.", "A separate calculation of its harmonic spectrum, by frozen waves, found no imaginary mode at its own wavevectors."]}, "run_times": {"this_property": ["Drawing of randomly displaced supercells: 2 s on 4 vCPUs (AMD EPYC).", "r²SCAN single point, 74 runs: from 8 s (105 atoms, 2 k-points) to 44 s (105 atoms, 8 k-points) on 16 vCPUs, summing to 16 min.", "r²SCAN DFPT permittivity and Born charges with their ground state (21 atoms, 48 k-points, further k-points of its own for the field's response): 21 s on 16 vCPUs (AMD EPYC).", "phono3py and FourPhonon, phonon Boltzmann transport with three-phonon scattering and randomly sampled four-phonon processes, after a fit of force constants to given forces (21 atoms, 330 three-phonon q-points): 8.2 min on 16 vCPUs (AMD EPYC).", "Together these used 6.6 vCPU-hours."]}}